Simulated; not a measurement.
{"formula": "Na3Np3ZrS8", "space_group": "R-3m", "property": "magnetic ordering temperature, exchange couplings and magnons", "method": {"name": "r²SCAN fit to collinear orders' energies, with a classical Monte Carlo", "program": "The DFT code and UppASD 6.0.2", "known_error": "Our tests had too few crystals with such spins to give its error."}, "notes": ["These values belong to the calculated collinear order, which may well not be the real one, and another order would have others.", "The couplings are from the energies of collinear orders, with the relaxed crystal held. 14 runs were made, in cells of up to 30 atoms. The k-meshes have 24 to 64 points.", "The Curie–Weiss temperature is much rougher than an ordering temperature, and can have the wrong sign where couplings compete.", "With the same couplings, quantum spins S would have mean-field and Curie–Weiss temperatures (S + 1)/S times as large as these classical ones.", "The remaining notes are on the crystal's structure and ground state.", "A partly filled 5f shell has several states in r²SCAN, and a calculation can end in one that is up to 0.1 eV per atom above the lowest, with another gap and another ranking of the magnetic orders.", "The ground state's moments on neptunium are the spins alone, without the orbital moments that spin–orbit coupling brings. The real moments on neptunium, and their order, may be quite different, or they may vanish.", "r²SCAN puts the filled 5f levels of neptunium too high and the empty ones too low, so the real gap may be much wider than r²SCAN's.", "With spin–orbit coupling a gap in r²SCAN is usually too narrow, so it needn't be nearer the real one than the gap without.", "r²SCAN can choose the wrong magnetic order, or give one to a crystal that really has none."], "caution": "Some of these results are doubtful; see the notes after them.", "structure": {"cell": {"a": 8.058, "c": 19.859}, "sites": [["Na", "9d", 0.5, 0, 0.5], ["Np", "9e", 0.5, 0, 0], ["Zr", "3a", 0, 0, 0], ["S", "6c", 0, 0, 0.2556], ["S", "18h", 0.155, 0.845, 0.0731]], "relaxed_in": "r²SCAN", "starting_structure": "a calculated one from the Alexandria database"}, "values": {"curie_temperature_K": null}, "ground_state": {"method": "r²SCAN", "program": "dft", "energy_above_hull_meV_per_atom": 13, "magnetic_order": "ferromagnetic", "kind_of_order_is_decided_in_this_method": false}, "notes_on_the_results": {"notes": ["The fit is too poor for any of the figures below to be given as a value. Such a misfit comes from couplings of more than two spins, from orbitals that are filled differently in different orders, or from longer couplings than could be fitted.", "They are fitted to E = −Σ J e·e over pairs of unit vectors, so a positive J favours parallel spins. There are 7 couplings, out to 8.1 Å, which take in those of longer bonds. Of the couplings, 6 are too small to tell from none, and taken as none. The fit misses the energies by 24 meV per spin, where those energies span 100 meV per spin. The spins are Np 4.0 μB, by the orders' net moments. Spin–orbit coupling is left out, and the functional describes the f moments of Np badly, so what follows may be far from the truth.", "The chief couplings in meV, each with the first atom's number of such neighbours: Np–Np +21.5 (4 at 8.06 Å).", "All of one atom's couplings add up to: Np +86.1 meV.", "In the model this order is stable against every small turn, so no spiral, canting or other order lies lower.", "In a classical Monte Carlo (UppASD) it orders at 151 K, against 333 K in mean field. In one direction its order has next to no stiffness, since its layers or chains are hardly coupled or since couplings cancel, and a lone layer or chain of such spins never quite orders. So the Monte Carlo's figure is only an estimate: the temperature at which the order spreads across the finite sample that was simulated, or across one of its layers. Whether and where the real crystal orders would depend on its anisotropy and on quantum fluctuations, which are left out. The Curie–Weiss temperature is +333 K for these classical spins.", "Magnons, by UppASD's linear spin-wave theory without anisotropy: their band is 86 meV wide, and some spins twist almost freely, at least in one direction, so no stiffness is given for the long waves.", "The remaining notes are on the crystal's structure and ground state.", "The magnetic order is undecided, since the lowest states are too close to rank with confidence.", "The gap depends on the order: in r²SCAN and on the same k-points, another state, with opposed spins and no net moment, has a gap that is 0.09 eV wider."]}, "run_times": {"this_property": ["r²SCAN single point, 13 runs (spin-polarised): from 4.2 min (30 atoms, 32 k-points) to 21 min (30 atoms, 30 k-points) on 16 vCPUs (Intel Xeon), summing to 3.0 h.", "r²SCAN single point (15 atoms, 4×4×4 k-mesh, spin-polarised): 16 min on 4 vCPUs (Intel Xeon).", "UppASD, classical Heisenberg Monte Carlo temperature scan with the model's ground state and spin waves (3 spins and 6 couplings per cell, supercells of some thousands of spins): 30 s on 16 vCPUs (AMD EPYC).", "Together these used 49 vCPU-hours."]}}